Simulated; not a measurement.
{"formula": "B6P", "space_group": "R-3m", "property": "point defect", "of": {"defect": "S on P's site"}, "method": {"name": "HSE06 supercell at one k-point, with the atoms held where r²SCAN left them after a search in PBEsol, and corrected for its size", "program": "VASP 6.6.1, with our DFT code for the band gap and the permittivities, our DFT code for the step to the valence-band top, and pydefect 0.10.1 for the correction", "known_error": "Twenty donors' levels were 0.13 eV from measured ones on average, but the eight deeper than 0.1 eV were 0.3 off and the worst 1.2. Any check of this hybrid's levels against measurement, here or in the notes, used r²SCAN's step from the supercell's highest filled level to the valence-band top. None was repeated with the hybrid's own step, which is used here. That step is calculated in our DFT code, and is taken to be the same in VASP."}, "notes": ["Charges from +1 to −1 were calculated, in a supercell of 112 atoms whose images lie 10.5 Å apart. There, at one mean-value k-point, away from Γ, VASP relaxed eleven defect structures with PBEsol, and then, with r²SCAN, the best at each charge that the defect held. A relaxation stops, often at its first step in the second functional, once it is predicted to gain under 4 meV more in the first or 8 meV in the second, and that gain is counted. One that runs out of steps may have up to 50 meV left. The size correction (after Kumagai and Oba) uses a static permittivity of 7.5 to 7.7 by axis.", "Only the nearest neighbours are listed, so longer bonds may be left out.", "The remaining notes are on the crystal's structure and ground state.", "The gap in r²SCAN is typically 20 to 30% too narrow, by our tests."], "caution": "Some of these results are doubtful; see the notes after them.", "structure": {"cell": {"a": 5.98, "c": 11.829}, "sites": [["B", "18h", 0.1046, 0.8954, 0.3826], ["B", "18h", 0.1555, 0.8445, 0.5284], ["P", "6c", 0, 0, 0.0949]], "relaxed_in": "r²SCAN", "starting_structure": "a calculated one from the Materials Project"}, "values": {"host_band_gap_eV": 3.22, "stable_charges": [1, 0, -1], "transition_levels": [{"charges": "+1/0", "above_valence_band_eV": 1.75, "below_conduction_band_eV": 1.47}, {"charges": "0/-1", "above_valence_band_eV": 2.88, "below_conduction_band_eV": 0.34}]}, "ground_state": {"method": "r²SCAN", "program": "our DFT code", "energy_above_hull_meV_per_atom": 0, "magnetic_order": "none"}, "notes_on_the_results": {"notes": ["VASP then ran HSE06 on three of the defect's structures and on the perfect cell, with the atoms held. Those are the states that were stable in r²SCAN or might become so, and the hybrid hasn't tested any other charge. The valence-band top is the perfect cell's highest level, moved by HSE06's own step from its k-point to the true top, and the gap of 3.2 eV is HSE06's by our DFT code. The step from the perfect cell's highest filled level to the valence-band top is 0.47 eV, by two HSE06 runs in our DFT code on r²SCAN's structures: the perfect supercell at its one k-point, and the crystal's own cell on a k-mesh. Having only one k-point shifts that level, usually downwards through the exact exchange, and counting the step from it cancels that error.", "As the Fermi level rises through the gap, the defect's charge goes from +1 to 0, then −1. (+1/0) lies 1.75 eV above the valence-band top and 1.47 eV below the conduction-band bottom. (0/−1) lies 2.88 eV above the valence-band top and 0.34 eV below the conduction-band bottom.", "Counting from the valence-band top, the study from r²SCAN's energies, in the same gap, has (+1/0) at 1.74 eV; (0/−1) at 2.92 eV.", "At a charge of +1, it has 3 B at 1.92 Å and 1 P at 2.32 Å, where P had 3 B at 1.91 Å and 1 P at 2.24 Å. At a charge of 0, with one unpaired electron and 51% of the atoms' spin on one P, it has 3 B at 1.88 Å, where P had 3 B at 1.91 Å and 1 P at 2.24 Å (of which 1 P is now 2.72 Å away). At a charge of −1, it has 3 B at 1.85 Å, where P had 3 B at 1.91 Å and 1 P at 2.24 Å (of which 1 P is now 2.88 Å away), and lies 0.3 Å off the site.", "HSE06 often makes so wide a gap too narrow, by a few tenths of an eV or, in the widest, by over 2 eV, so levels may lie further from one edge or both than is given, and one just inside the true gap may be missed."]}, "run_times": {"this_property": ["Our DFT code, r²SCAN single point (14 atoms, 80 k-points): 5 s on 4 vCPUs (Intel Xeon 6975P-C).", "Our DFT code, HSE06 single point with band energies (14 atoms, 80 k-points, bands at 4 k-points): 27 s on 16 vCPUs (AMD EPYC).", "Our DFT code, r²SCAN single point with band energies (14 atoms, 175 k-points, bands at 4 k-points): 13 s on 4 vCPUs (AMD EPYC 7571).", "Our DFT code, r²SCAN DFPT Γ-point phonons, permittivity and Born charges with their ground state (14 atoms, 5×5×5 k-mesh, further k-points of its own for the field's response): 17 s on 16 vCPUs (AMD EPYC).", "pydefect, finite-size charge corrections, 13 runs: 2 to 3 s each on 4 vCPUs (AMD EPYC), summing to 31 s.", "Our DFT code, HSE06 single point of the perfect supercell for the step to the valence-band top (112 atoms, 1 k-point): 18 s on 16 vCPUs (Intel Xeon).", "Our DFT code, HSE06 single point with band edges for the step to the valence-band top (14 atoms, 216 k-points): 16 s on 16 vCPUs (Intel Xeon).", "Its runs, timed or not, include those on the perfect crystal, and the semilocal search for the defect's structures."]}}